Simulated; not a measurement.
{"formula": "Cs4K2CuSi2O8", "space_group": "P4_2/mnm", "property": "electronic permittivity and Born charges", "method": {"name": "HSE06 perturbation theory, with the ions held, on the structure from r²SCAN, in its magnetic order", "program": "dft", "known_error": "In our tests of HSE06 on 15 magnetic insulators, beside four in which it gave no value or didn't finish, the electronic permittivity was typically 6% from the measured one, and no crystal's mean error was much over 10%, except in two compounds of Eu, whose values were 20 and 51% too high."}, "notes": ["The indices and the reflectance, at normal incidence, hold well below the gap and above the vibrations, and the polarisability is by Clausius and Mossotti's relation. A single permittivity is a mean over directions, and the single index and the reflectance follow from the mean electronic permittivity. The principal indices are listed lowest first, and the birefringence is their spread.", "Tensors have x along a and y in the plane of a and b, and a Born tensor is that of the atom at its site's listed position, with a row for each direction of the field. An element's sites are numbered in the structure's order.", "The structure's stability wasn't tested in HSE06.", "The remaining notes are on the crystal's structure and ground state.", "r²SCAN can choose the wrong magnetic order, or give one to a crystal that really has none."], "caution": "The crystal's structure or ground state is in some doubt; see the notes after the results.", "values": {"electronic_permittivity": 2.76, "refractive_index": 1.66, "principal_refractive_indices": [1.648, 1.667, 1.667], "birefringence": 0.019, "reflectance_below_the_gap": 0.062, "electronic_polarisability_Å3_per_formula_unit": 29.5, "electronic_permittivity_tensor": [[2.78, 0, 0], [0, 2.78, 0], [0, 0, 2.72]], "born_charges_e": [{"site": "Cs", "mean": 1.37, "tensor": [[1.39, -0.09, 0], [-0.21, 1.21, 0], [0, 0, 1.49]]}, {"site": "K", "mean": 1.18, "tensor": [[1.2, 0.13, 0], [0.13, 1.2, 0], [0, 0, 1.13]]}, {"site": "Cu", "mean": 1.37, "tensor": [[1.38, 1.15, 0], [1.15, 1.38, 0], [0, 0, 1.35]]}, {"site": "Si", "mean": 2.69, "tensor": [[3.05, 0.18, 0], [0.18, 3.05, 0], [0, 0, 1.95]]}, {"site": "O1", "mean": -1.92, "tensor": [[-1.63, 0.12, 0], [0.26, -2.56, 0], [0, 0, -1.57]]}, {"site": "O2", "mean": -1.72, "tensor": [[-1.68, -0.48, -0.06], [-0.48, -1.68, -0.06], [0.03, 0.03, -1.8]]}]}, "structure": {"cell": {"a": 10.468, "c": 6.105}, "sites": [["Cs", "8i", 0.1382, 0.6143, 0], ["K", "4f", 0.3973, 0.3973, 0], ["Cu", "2a", 0, 0, 0], ["Si", "4f", 0.1756, 0.1756, 0], ["O", "8i", 0.1477, 0.3285, 0], ["O", "8j", 0.1015, 0.1015, 0.207]], "relaxed_in": "r²SCAN", "starting_structure": "a measured one from the Crystallography Open Database"}, "ground_state": {"method": "r²SCAN", "program": "dft", "energy_above_hull_meV_per_atom": 0, "magnetic_order": "ferromagnetic", "kind_of_order_is_decided_in_this_method": false}, "notes_on_the_results": {"notes": ["The remaining notes are on the crystal's structure and ground state.", "The magnetic order is undecided, since the lowest states are too close to rank with confidence.", "The gap depends on the order: in r²SCAN and on the same k-points, another state, with opposed spins and no net moment, has a gap that is 0.07 eV wider.", "Without a U, the gap in r²SCAN of a compound with moments on an open d shell can be several times too narrow."]}, "run_times": {"this_property": ["HSE06 single point (34 atoms, 8 k-points, spin-polarised): 46 s on 16 vCPUs (Intel Xeon).", "HSE06 DFPT permittivity and Born charges with their ground state (34 atoms, 8 k-points, further k-points of its own for the field's response, spin-polarised): 5.7 min on 32 vCPUs (AMD EPYC).", "Together these used 3.2 vCPU-hours."]}}